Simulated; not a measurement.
{"formula": "SrCaNF", "space_group": "R3m", "property": "point defect", "of": {"defect": "La on Sr's site"}, "method": {"name": "HSE06 supercell at one k-point, with the atoms held where r²SCAN left them after a search in PBEsol, and corrected for its size", "program": "VASP 6.6.1, with our DFT code for the band gap and the permittivities, and pydefect 0.10.1 for the correction"}, "notes": ["Charges from +1 to −1 were calculated, in a supercell of 48 atoms whose images lie 9.6 Å apart. There, at one mean-value k-point, away from Γ, VASP relaxed eleven defect structures with PBEsol, and then, with r²SCAN, the best at each charge that the defect held. A relaxation stops, often at its first step in the second functional, once it is predicted to gain under 4 meV more in the first or 8 meV in the second, and that gain is counted. One that runs out of steps may have up to 50 meV left. The size correction (after Kumagai and Oba) uses a static permittivity of 12 to 22 by axis.", "VASP then ran HSE06 on four of the defect's structures and on the perfect cell, with the atoms held. Those are the states that were stable in r²SCAN or might become so, with any other spin that lay lowest in PBEsol but that neither of the two could hold, and the hybrid hasn't tested any other charge. The valence-band top is the perfect cell's highest level, moved by r²SCAN's step from its k-point to the true top, and the gap of 2.9 eV is HSE06's by our DFT code.", "This La has its usual valence at a charge of +1, so at −1 the last electrons may be trapped on the host's atoms beside it. Only the nearest neighbours are listed, so longer bonds may be left out.", "The remaining notes are on the crystal's structure and ground state.", "The gap in r²SCAN is typically 20 to 30% too narrow, by our tests."], "caution": "Some of these results are doubtful; see the notes after them.", "structure": {"cell": {"a": 3.644, "c": 17.791}, "sites": [["Sr", "3a", 0, 0, 0], ["Ca", "3a", 0, 0, 0.4805], ["N", "3a", 0, 0, 0.7462], ["F", "3a", 0, 0, 0.2378]], "relaxed_in": "r²SCAN", "starting_structure": "a calculated one from the Open Quantum Materials Database"}, "values": {"host_band_gap_eV": 2.85, "stable_charges": null, "transition_levels": [{"charges": "+1/-1", "above_valence_band_eV": null, "below_conduction_band_eV": null}]}, "ground_state": {"method": "r²SCAN", "program": "our DFT code", "energy_above_hull_meV_per_atom": 21, "magnetic_order": "none"}, "notes_on_the_results": {"notes": ["The study in r²SCAN has these doubts. At a charge of 0 the electron settles on La, whose empty 4f levels r²SCAN puts too low, so that charge's energy and levels aren't settled. The hybrid ran only on its structures, so a level beside a charge of 0 isn't settled here either.", "As the Fermi level rises through the gap, the defect's charge seems to go from +1 to −1. (+1/−1) isn't settled: at a charge of 0, the study in r²SCAN, with self-interaction taken out, traps its electron, and the hybrid binds it less than that study does, and by under 0.6 eV if at all, on a structure from that study. Whatever that state's energy, the charges +1 and −1 cross 2.63 eV above the valence-band top and 0.22 eV below the conduction-band bottom, so the donor level is at least that deep. The charge of −1 may not be stable at all, since the state at a charge of 0 may lie lower.", "Counting from the valence-band top, the study from r²SCAN's energies, in the same gap, has (+1/0) at 2.51 eV. That study's energy at a charge of 0 isn't plain r²SCAN's, whose self-interaction tends to spread a carrier. The trapped electron's energy is taken from its orbital, as calculated in the same structure without that carrier. Not all of that study's levels are settled.", "At a charge of +1, it has 3 N at 2.35 Å and 3 F at 2.84 Å, where Sr had 3 N at 2.54 Å and 3 F at 2.70 Å. At a charge of −1, it has 3 N at 2.33 to 2.40 Å, where Sr had 3 N at 2.54 Å and 3 F at 2.70 Å (of which 3 F are now 2.96 to 4.55 Å away), and one F atom has moved 2.3 Å away from the defect's site.", "With self-interaction taken out, the study in r²SCAN traps an electron 0.34 eV from the conduction-band bottom, at a charge of 0. Methods can differ by half an eV or more on such a carrier, even on one structure.", "Where La has a partly filled d or f shell, its levels are less sure, since its structures and spins come from semilocal functionals, and a hybrid too can misplace such a shell. At a charge of −1 the extra electrons spread widely from each of the search's usual starting structures that settled in PBEsol, whose conduction band lies too low. So four distorted starting structures were relaxed again at a k-point where that band lies 0.29 eV higher. The lowest structure that kept those electrons localised was relaxed in r²SCAN at the usual k-point, and kept them there too.", "These further numbers aren't settled. A state at a charge of 0 isn't counted, since a carrier is bound less than in r²SCAN with its self-interaction taken out. If it is counted, then by HSE06's own states, at +1, 0 and −1, the metastable (+1/0) lies 0.11 eV below the conduction-band bottom.", "No starting structure put a second electron into the first one's distortion, so a state with two may lie lower than any here, which would deepen its level or add one.", "HSE06 often makes so wide a gap too narrow, by a few tenths of an eV or, in the widest, by over 2 eV, so levels may lie further from one edge or both than is given, and one just inside the true gap may be missed."], "on_the_method": {"known_error": "Twenty donors' levels were 0.13 eV from measured ones on average, but the eight deeper than 0.1 eV were 0.3 off and the worst 1.2."}}, "run_times": {"this_property": ["Our DFT code, r²SCAN single point (4 atoms, 196 k-points): 6 s on 4 vCPUs (Intel Xeon).", "Our DFT code, HSE06 single point with band energies (4 atoms, 196 k-points, bands at 2 k-points): 16 s on 16 vCPUs (AMD EPYC).", "Our DFT code, r²SCAN single point with band energies (4 atoms, 256 k-points, bands at 4 k-points): 6 s on 4 vCPUs (Intel Xeon).", "Our DFT code, r²SCAN DFPT Γ-point phonons, permittivity and Born charges with their ground state (4 atoms, 242 k-points, further k-points of its own for the field's response): 27 s on 4 vCPUs (Intel Xeon).", "pydefect, finite-size charge corrections, 20 runs: 1 to 4 s each on 4 vCPUs, summing to 35 s.", "Its runs, timed or not, include those on the perfect crystal, and the semilocal search for the defect's structures."]}}